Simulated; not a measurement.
{"formula": "Ba10MnRu4O20", "space_group": "I4/mmm", "property": "band gap", "method": {"name": "HSE06, without phonons or spin–orbit coupling", "program": "dft", "known_error": "In our tests HSE06 left no gap in two magnets that are measured to have one of about 1 eV or more."}, "notes": ["The calculation keeps the crystal's symmetry, so it could miss a gap that needs orbitals or charges to order, or atoms to pair.", "Spin–orbit coupling, which is left out, can open a gap in a partly filled 4d or 5d shell.", "An atomic sphere holds only a third to three quarters of a 4d or 5d ion's spin.", "The remaining notes are on the crystal's structure and ground state.", "r²SCAN+U can choose the wrong magnetic order, or give one to a crystal that really has none."], "caution": "Some of these results are doubtful; see the notes after them.", "structure": {"cell": {"a": 4.009, "c": 66.518}, "sites": [["Ba", "4e", 0, 0, 0.0692], ["Ba", "4e", 0, 0, 0.1283], ["Ba", "4e", 0, 0, 0.2711], ["Ba", "4e", 0, 0, 0.3293], ["Ba", "4e", 0, 0, 0.4727], ["Mn", "2a", 0, 0, 0], ["Ru", "4e", 0, 0, 0.1998], ["Ru", "4e", 0, 0, 0.4006], ["O", "4c", 0, 0.5, 0], ["O", "4e", 0, 0, 0.0298], ["O", "4e", 0, 0, 0.169], ["O", "4e", 0, 0, 0.2305], ["O", "4e", 0, 0, 0.3701], ["O", "4e", 0, 0, 0.4304], ["O", "8g", 0, 0.5, 0.0995], ["O", "8g", 0, 0.5, 0.1998]], "relaxed_in": "r²SCAN+U (U = 1.7 eV on Mn)", "starting_structure": "a guess, made by putting other elements into another crystal's structure, and relaxing or resizing it with learned potentials"}, "values": {"band_gap_eV": 0.0, "sizes_of_the_largest_moments_within_atomic_spheres_μB": {"Mn": 3.1, "Ru": 1.28, "O": 0.18}}, "ground_state": {"method": "r²SCAN+U", "program": "dft", "energy_above_hull_meV_per_atom": 14, "band_gap_eV": 0.0, "magnetic_order": "ferromagnetic", "kind_of_order_is_decided_in_this_method": false}, "notes_on_the_results": {"notes": ["Those differ slightly, which adds to the error of any difference between the runs, and can by itself fail a check.", "Neither spin has a gap at the Fermi level in HSE06.", "HSE06's state is the lower of two that were found with the d or f orbitals filled differently, by 6 meV per atom.", "The remaining notes are on the crystal's structure and ground state.", "The magnetic order is undecided, since the lowest states are too close to rank with confidence.", "The crystal comes out as a metal with its U, which suits insulators: a U favours moments, and an order of charges or orbitals that would open a gap can be missed.", "The ground state leaves out spin–orbit coupling, which is strong on Ru, and can change or remove the moments, and with them the order and any gap."]}, "run_times": {"this_property": ["HSE06 single point with band energies (35 atoms, 49 k-points, bands at 6 k-points, spin-polarised): 9.1 h on 32 vCPUs (AMD EPYC).", "PBEsol+U single point, 5 runs (35 atoms, 25 k-points, spin-polarised): 1.7 to 3.5 min each on 4 vCPUs (AMD EPYC), summing to 13 min.", "PBEsol+U search for the lowest filling of the orbitals (35 atoms, 25 k-points, spin-polarised, light settings): 25 min on 16 vCPUs (AMD EPYC).", "PBEsol+U single point, 2 runs (35 atoms, 25 k-points, spin-polarised): 75 s to 3.0 min each on 4 vCPUs (AMD EPYC).", "HSE06 single point with band energies (35 atoms, 49 k-points, bands at 6 k-points, spin-polarised): 14 min on 32 vCPUs (AMD EPYC).", "Together these used 307 vCPU-hours."]}}